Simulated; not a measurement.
{"formula": "Ba2CoZn4", "space_group": "I4/mmm", "property": "plasma frequency and Fermi velocity", "method": {"name": "r²SCAN", "program": "The DFT code and BoltzTraP2 26.3.1", "known_error": "In our tests on 28 metals, its plasma frequencies missed the measured ones by 13% in the median and were mostly too high, most of all in the magnets Fe and FeSn, at 1.7 and 2.6 times the measured."}, "notes": ["BoltzTraP2 interpolated the bands from 112 irreducible k-points. The sums over the Fermi surface are at 300 K, without spin–orbit coupling. The plasma frequency is Drude's, unscreened. All electrons are taken to have one mean free path λ, which isn't calculated. Correlations that make electrons heavier are left out.", "These are the figures of the magnetic order that is given, and can change much with that order.", "The remaining notes are on the crystal's structure and ground state.", "r²SCAN puts the magnetic metals Cr, Fe and Co too low in energy beside many of their compounds, so one that has been made can seem unstable, most of all where that element is among its competing phases.", "r²SCAN can give a metal moments that are too large, or that the real one lacks, and can choose the wrong order."], "values": {"plasma_frequency_eV": 1.86, "rms_fermi_velocity_1e5_m_per_s": 3.04, "resistivity_times_mean_free_path_1e-16_ohm_m2": 44.6, "lowest_plasma_frequency_eV": 1.69, "highest_plasma_frequency_eV": 2.17, "resistivity_times_mean_free_path_along_best_axis_1e-16_ohm_m2": 36.0, "resistivity_times_mean_free_path_along_worst_axis_1e-16_ohm_m2": 50.7}, "structure": {"cell": {"a": 4.759, "c": 16.882}, "sites": [["Ba", "4e", 0, 0, 0.3535], ["Co", "2a", 0, 0, 0], ["Zn", "4c", 0, 0.5, 0], ["Zn", "4e", 0, 0, 0.1337]], "relaxed_in": "r²SCAN", "starting_structure": "a calculated one from the Alexandria database"}, "ground_state": {"method": "r²SCAN", "program": "dft", "energy_above_hull_meV_per_atom": 135, "magnetic_order": "antiferromagnetic"}, "notes_on_the_results": {"notes": ["The plasma frequency is 1.69 eV in the ab plane and 2.17 along c, with a root mean square of 1.86. On their own k-mesh, these sums have 0.39 states per eV and atom at the Fermi level.", "The resistivity times λ is 50.7 × 10⁻¹⁶ Ω m² in the ab plane and 36.0 along c, with a harmonic mean of 44.6."]}, "run_times": {"this_property": ["r²SCAN single point with band energies, 3 runs (14 atoms, 270 k-points, spin-polarised): from 36 s (bands at 42 k-points) to 81 s (bands at 320 k-points) on 16 vCPUs (AMD EPYC), summing to 2.5 min.", "BoltzTraP2, band interpolation and Boltzmann transport, 2 runs (14 atoms, 16 bands): 3 s (42 irreducible k-points) and 4 s (112 irreducible k-points) on 4 vCPUs (AMD EPYC).", "Together these used 41 vCPU-minutes."]}}